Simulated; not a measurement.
{"formula": "VFeB", "space_group": "P-62m", "property": "magnetic ground state among collinear orders", "method": {"name": "r²SCAN", "program": "dft", "known_error": "On metals of V to Ni other than oxides and halides in our tests, it told rightly whether a magnet has a net moment or is an antiferromagnet in 82 of 96, made strong magnets' net moments 14% too large on average, and gave moments to 13 of 22 that have no magnetic order. Its competing phases and elements may have used any of our builds. Put on one zero, their energies agreed within 0.13 meV per atom in nine of ten, but about one magnetic run in fifty ended in another state."}, "notes": ["The moments are spins alone, and a site's is that within a sphere whose radius is about 0.4 of its atom's shortest bond.", "r²SCAN puts the magnetic metals Cr, Fe and Co too low in energy beside many of their compounds, so one that has been made can seem unstable, most of all where that element is among its competing phases.", "Plain r²SCAN's moments in the antiferromagnetic metals that we tested were about right where the measured ones are large, but 1 to 2 μB too high where those are about 2 μB or less. Plain r²SCAN also gives moments, small or large, to many metals that have no magnetic order."], "caution": "Some of these results are doubtful; see the notes after them.", "structure": {"cell": {"a": 5.758, "c": 2.974}, "sites": [["V", "3f", 0.4106, 0, 0], ["Fe", "3g", 0.7497, 0, 0.5], ["B", "1a", 0, 0, 0], ["B", "2d", "1/3", "2/3", 0.5]], "relaxed_in": "r²SCAN", "starting_structure": "a guess, made by putting other elements into another crystal's structure, and relaxing or resizing it with learned potentials"}, "values": {"magnetic_order": "antiferromagnetic", "kind_of_order_is_decided_in_this_method": true, "net_moment_μB_per_formula_unit": 0.0, "site_moments_μB": {"V": [0.17, -0.17, 0.13, -0.13], "Fe": [1.52, -1.52, 1.42, -1.42]}, "list_of_orders": [{"order": "the ground state's order (spins opposed in 2/3 of the Fe–Fe pairs at 2.47 Å, none at 2.96 Å, 2/3 at 3.80 Å and 2/3 at 5.73 Å)", "energy_meV_per_magnetic_atom": -82}, {"order": "spins opposed in 2/3 of the Fe–Fe pairs at 2.47 Å, none at 2.96 Å, 2/3 at 3.80 Å and none at 5.73 Å", "energy_meV_per_magnetic_atom": -74}, {"order": "spins opposed in 2/3 of the Fe–Fe pairs at 2.47 Å, none at 2.96 Å, 1/3 at 3.80 Å and 2/3 at 5.73 Å", "energy_meV_per_magnetic_atom": -64}, {"order": "spins opposed in none of the Fe–Fe pairs at 2.47 Å, none at 2.96 Å, 2/3 at 3.80 Å and 2/3 at 5.73 Å (1.2 μB on Fe)", "energy_meV_per_magnetic_atom": -7.5}, {"order": "parallel spins (0.7 μB on Fe)", "energy_meV_per_magnetic_atom": 0}]}, "ground_state": {"method": "r²SCAN", "program": "dft", "energy_above_hull_meV_per_atom": 111}, "notes_on_the_results": {"notes": ["By their coarse meshes of k-points, the list's energies can be several meV off.", "Spins are opposed in 2/3 of the Fe–Fe pairs at 2.50 Å and in none at 2.97 Å. The spins form alternating (100) layers, 1.2 to 2.5 Å apart.", "This is the lowest state found from 16 collinear starts. The list's distances and energies, per Fe, are from rougher runs with fewer k-points, on the structure relaxed from parallel spins. With the two compared states relaxed and with the full k-points, this state lies 88 meV per Fe below parallel spins. The list leaves out further states, from +21 up.", "By our own fit to the orders' energies, the Fe–Fe pairs at 2.47 Å favour opposed spins, yet this order has 1/3 of them parallel. So a non-collinear order, which this search leaves out, may be lower."]}}